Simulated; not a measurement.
{"formula": "Pt2Cu9Au", "space_group": "P4/mmm", "property": "relaxed structure and formation energy", "method": {"name": "r²SCAN", "program": "dft", "known_error": "On alloys and other crystals with few anions or none in our tests, it missed measured formation enthalpies by 0.05 eV per atom and volumes by 1.5% on average. Its competing phases and elements may have used any of our builds. Put on one zero, their energies agreed within 0.13 meV per atom in nine of ten, but about one magnetic run in fifty ended in another state."}, "notes": ["A learned potential took the relaxation's first steps, and DFT finished it. No distortion of lower symmetry was looked for, except any that an order of spins or orbitals brings, so the crystal may be unstable against one.", "The values with spin–orbit coupling rest on a further run, with no atom moved. All the others leave it out.", "The hull is built from a list of measured and predicted phases of these elements, in the same method. Most of those were relaxed by a learned potential and then loosely by DFT, which in a few left the potential's cell as it was.", "In our tests the cohesive energies of 22 transition metals missed by 0.4 eV per atom on average, and a compound carries its elements' errors in proportion.", "The states at the Fermi level are averaged over about 0.1 eV.", "A label such as Cu1 counts that element's sites, in the structure's order.", "The formation energy is relative to fcc Pt, fcc Cu and fcc Au.", "Our list of phases has no other structure of this formula, so none was compared."], "structure": {"cell": {"a": 3.702, "c": 11.088}, "sites": [["Pt", "2g", 0, 0, 0.3348], ["Cu", "1c", 0.5, 0.5, 0], ["Cu", "2e", 0, 0.5, 0.5], ["Cu", "2h", 0.5, 0.5, 0.3351], ["Cu", "4i", 0, 0.5, 0.1705], ["Au", "1a", 0, 0, 0]], "relaxed_in": "r²SCAN", "before_relaxation": {"source": "a calculated one from the Alexandria database", "space_group": "P4/mmm", "cell": {"a": 3.745, "c": 11.232}, "sites": [["Pt", "2g", 0, 0, 0.3348], ["Cu", "1c", 0.5, 0.5, 0], ["Cu", "2e", 0, 0.5, 0.5], ["Cu", "2h", 0.5, 0.5, 0.3356], ["Cu", "4i", 0, 0.5, 0.1711], ["Au", "1a", 0, 0, 0]]}}, "values": {"formation_energy_eV_per_atom": -0.127, "energy_above_hull_meV_per_atom": 0, "cohesive_energy_eV_per_atom": 4.28, "band_gap_eV": 0.0, "states_at_fermi_level_per_eV_per_atom": 0.26, "unenhanced_sommerfeld_coefficient_mJ_per_K2_per_mol_of_atoms": 0.62, "density_g_per_cm3": 12.67, "volume_Å3_per_atom": 12.66, "magnetic_order": "none", "formation_energy_with_spin_orbit_eV_per_atom": -0.124, "band_gap_with_spin_orbit_eV": 0.0, "states_at_fermi_level_with_spin_orbit_per_eV_per_atom": 0.27, "dimensions_of_bonding": 3, "is_polar": false, "nearest_neighbours_Å": {"Cu–Cu": 2.6, "Pt–Cu": 2.6, "Cu–Au": 2.62}, "neighbours": {"Pt": "12 Cu (8 at 2.60 and 4 at 2.62 Å) [cuboctahedron]", "Cu1": "4 Au at 2.62 Å and 8 Cu at 2.65 Å [cuboctahedron]", "Cu2": "8 Cu (4 at 2.60 and 4 at 2.62 Å) and 4 Pt at 2.60 Å [cuboctahedron]", "Cu3": "8 Cu at 2.60 Å and 4 Pt at 2.62 Å [cuboctahedron]", "Cu4": "2 Pt at 2.60 Å, 8 Cu (2 at 2.60, 4 at 2.62 and 2 at 2.65 Å) and 2 Au at 2.65 Å [cuboctahedron]", "Au": "12 Cu (4 at 2.62 and 8 at 2.65 Å) [cuboctahedron]"}, "shortest_distances_of_other_pairs_Å": {"Pt–Pt": 3.66, "Au–Au": 3.7, "Pt–Au": 3.71}, "lowest_mixture_of_other_formulas": [{"formula": "Pt3Cu12Au", "space_group": "P4/mmm", "share_of_atoms": 0.667, "formation_energy_eV_per_atom": -0.135, "structure_is_from": "Alexandria"}, {"formula": "PtCu6Au", "space_group": "P4/mmm", "share_of_atoms": 0.333, "formation_energy_eV_per_atom": -0.112, "structure_is_from": "Alexandria"}], "energy_above_that_mixture_meV_per_atom": 0}, "notes_on_the_results": {"notes": ["The relaxed crystal is itself among the listed phases, one from Alexandria.", "No lower state came from starting with parallel or opposed spins."]}, "run_times": {"relaxation_and_ground_state": ["The learned potential PET-MAD, first guess at the structure, which DFT may not use (12 atoms): 8 s on 4 vCPUs (Intel Xeon).", "r²SCAN single point, 9 runs (12 atoms): from 7 s (196 k-points, light settings) to 22 s (196 k-points, spin-polarised, light settings) on 4 vCPUs (AMD EPYC), summing to 2.0 min.", "r²SCAN single point, 4 runs (24 atoms, spin-polarised, light settings): from 13 s (100 k-points) to 22 s (128 k-points) on 16 vCPUs (AMD EPYC), summing to 65 s.", "r²SCAN relaxation, 2 runs (12 atoms, 5 steps): 11 s (256 k-points) and 18 s (588 k-points) on 16 vCPUs (AMD EPYC).", "r²SCAN single point with band energies (12 atoms, 288 k-points, bands at 149 k-points): 14 s on 16 vCPUs (AMD EPYC).", "r²SCAN single point with density of states (12 atoms, 128 k-points, 1,024-point k-mesh for the density of states): 23 s on 4 vCPUs (AMD EPYC).", "r²SCAN+SOC single point with density of states (12 atoms, 128 k-points, 1,024-point k-mesh for the density of states): 31 s on 16 vCPUs (AMD EPYC).", "Together these used 47 vCPU-minutes."]}}